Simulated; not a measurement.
{"formula": "Tl2PbZrS4", "space_group": "C2/c", "property": "Bader charges", "method": {"name": "r²SCAN+rVV10, with Bader's analysis of the density", "program": "our DFT code", "known_error": "In our tests on over 100 crystals, our DFT code's and VASP's mean charges of an element differed by 0.01 e in the median, and by about 0.3 e at most, in perchlorates, where our DFT code's match a calculation with all the electrons."}, "notes": ["Sites are numbered by element in the order of the structure's list, and are given only where an element's atoms differ by 0.05 e or more.", "A Bader charge is not an oxidation state: in a salt it's usually smaller, and in an alloy it also counts how the atoms share the space.", "Our own script averages the atoms' charges, and gives any maximum of the density on a bond between two like atoms of a non-metal or metalloid to those atoms.", "The values leave out spin–orbit coupling.", "The remaining notes are on the crystal's structure and ground state.", "Without spin–orbit coupling, the gap in r²SCAN+rVV10 of a compound of Pb, Bi or Po can be far wider than the real one, as it is in PbTe and Bi₂Te₃.", "With spin–orbit coupling a gap in r²SCAN+rVV10 is usually too narrow, so it needn't be nearer the real one than the gap without."], "values": {"mean_charges_e": {"Tl": 0.61, "Pb": 1.08, "Zr": 2.18, "S": -1.12}, "charges_of_unlike_sites_e": {"S1": -1.15, "S2": -1.09}, "mean_basin_volumes_Å3": {"Tl": 28.8, "Pb": 23.8, "Zr": 12.8, "S": 27.2}}, "structure": {"cell": {"a": 15.431, "b": 8.226, "c": 6.776, "beta": 109.09}, "sites": [["Tl", "8f", 0.2492, 0.1257, 0.2324], ["Pb", "4e", 0, 0.8767, 0.25], ["Zr", "4e", 0, 0.3778, 0.25], ["S", "8f", 0.0971, 0.396, 0.0024], ["S", "8f", 0.107, 0.1606, 0.4651]], "relaxed_in": "r²SCAN+rVV10", "starting_structure": "a measured one from the Crystallography Open Database"}, "ground_state": {"method": "r²SCAN+rVV10", "program": "our DFT code", "energy_above_hull_meV_per_atom": 0, "magnetic_order": "none"}, "run_times": {"this_property": ["Our DFT code, r²SCAN+rVV10 single point with Bader charges (16 atoms, 120 k-points): 14 s on 16 vCPUs (AMD EPYC)."]}}